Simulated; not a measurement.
{"formula": "Na3Ba2PaS6", "space_group": "C2/m", "property": "orbital make-up of the electronic states", "method": {"name": "r²SCAN+rVV10, with Löwdin's projections of the states", "program": "our DFT code", "known_error": "In our tests on 61 crystals, our DFT code and VASP agreed within 0.05 eV on a centre and 1 point on a share nine times in ten, but another choice of orbitals often changes a share by 10 to 60% of itself, and typically moves a centre by 0.1 eV, or by 0.3 for an early metal's d and 0.7 for a metal's p."}, "notes": ["Our DFT code projects the states on free atoms' orbitals, made orthogonal by Löwdin's method, and our own script averages over energy, so counts and shares are approximate.", "A shell's centre is the mean energy of the middle 80% of its filled states, over all its element's atoms, and its marks are the means around their 10% and 90% points. Its count includes its share of the bonds, so a formally empty shell has one too.", "Energies are from the valence-band top, and states are counted down to −12 eV, or −17 for Ba 5p, Pa 6d and S 3p. A shell may have gaps between its marks, so its centre is a mean and needn't be a level. Weight in a distant band can pull a mark far out, and the centre too.", "In reality the 5f states of Pa are much changed by spin–orbit coupling and by correlation, which are left out, so their figures are only a rough guide.", "The shares of the highest filled and the lowest empty state are means over any states that are degenerate with them. Those within 0.3 eV can differ, since a flatter band nearby can outweigh that state.", "The rest of the states lies in shells that aren't named, such as most elements' outer s, or in no orbital, as between the atoms. Most metals' empty p shells aren't projected on, so their neighbours' counts and shares take in part of that weight.", "The empty d shell of Ba is projected on for the shares, and not for the counts.", "The d shells of Ba and Pa are wide enough to take in part of the neighbours' states, so their weight in the filled states can be too high.", "These states are calculated without spin–orbit coupling, which would split Ba 5p.", "The remaining notes are on the crystal's structure and ground state.", "Few compounds of Pa have been made, so a missing competing phase is likelier than usual.", "The gap in r²SCAN+rVV10 is typically 20 to 30% too narrow, by our tests.", "With spin–orbit coupling a gap in r²SCAN+rVV10 is usually too narrow, so it needn't be nearer the real one than the gap without."], "values": {"filled_shells": {"Ba 5p": {"electrons_per_atom": 6.0, "centre_eV": -11.52, "lower_mark_eV": -12.3, "upper_mark_eV": -10.0}, "Pa 6d": {"electrons_per_atom": 2.8, "centre_eV": null, "lower_mark_eV": null, "upper_mark_eV": -1.5}, "Pa 5f": {"electrons_per_atom": 1.7, "centre_eV": -0.76, "lower_mark_eV": -2.4, "upper_mark_eV": -0.4}, "S 3p": {"electrons_per_atom": 5.0, "centre_eV": -1.18, "lower_mark_eV": -2.2, "upper_mark_eV": -0.3}}, "shares_within_0.3_eV_of_the_valence_band_top_percent": {"S 3p": 93, "Ba 5d": 2, "Pa 5f": 2, "the rest": 3}, "shares_within_0.3_eV_of_the_conduction_band_bottom_percent": {"Pa 5f": 94, "Ba 5d": 3, "S 3p": 2, "the rest": 1}, "shares_of_the_highest_filled_state_percent": {"S 3p": 97, "the rest": 3}, "shares_of_the_lowest_empty_state_percent": {"Pa 5f": 93, "Ba 5d": 5, "S 3p": 1, "the rest": 1}}, "structure": {"cell": {"a": 7.513, "b": 13.114, "c": 6.945, "beta": 111.31}, "sites": [["Na", "2a", 0, 0, 0], ["Na", "4g", 0, 0.3441, 0], ["Ba", "4h", 0, 0.1684, 0.5], ["Pa", "2d", 0, 0.5, 0.5], ["S", "4i", 0.2843, 0, 0.7286], ["S", "8j", 0.225, 0.3556, 0.7441]], "relaxed_in": "r²SCAN+rVV10", "starting_structure": "a calculated one from the Alexandria database"}, "ground_state": {"method": "r²SCAN+rVV10", "program": "our DFT code", "energy_above_hull_meV_per_atom": 25, "magnetic_order": "none"}, "notes_on_the_results": {"notes": ["Part of Pa 6d lies far down, among the s bands, which pull its lower mark down to −11.3 eV, and can pull its centre too, which comes out at −3.59 eV, so neither is given as a value.", "The highest energy at which Ba 5p holds most of the states is −11.36 eV, with no empty range between that and the next filled states."]}, "run_times": {"this_property": ["Our DFT code, r²SCAN+rVV10 single point with density of states, 2 runs (12 atoms, 4×4×4 k-mesh, 9×9×9 k-mesh for the density of states): 34 to 40 s each on 16 vCPUs (Intel Xeon).", "Of these, the runs added for the analysis of the shells (methods run: r²SCAN+rVV10) used 11 vCPU-minutes.", "Of these, the runs added for the analysis of the band edges (methods run: r²SCAN+rVV10) used 9.1 vCPU-minutes.", "A calculation may also rest on runs that weren't added for it."]}}